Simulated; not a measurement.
{"material": "amorphous SiO₂/largely crystalline HfO₂ with an oxide layer of 75% Ge and 25% Al", "family": "dipole layers between amorphous silica and largely crystalline hafnia", "design": {"dopant": "Ge", "codopant": "Al", "share": 25}, "added_cations_1e14_per_cm2": {"Al": 1.81, "Ge": 5.44}, "method": "Learned potentials made this structure. NEP89 quenched the two films, and PET-MAD relaxed them, and then, with every mass set to 25 u, melted the middle of the stack at 5000 K, held it at 3200 K for 4.5 ps, cooled it to 1400 K in 9 ps and then to 100 K, and relaxed it. r²SCAN at 500 eV (PAW, Γ point, dipole correction) then relaxed it for up to 12 steps, towards 0.12 eV/Å. Atoms tagged 0 stayed where the potentials put them, and those tagged 2 moved as one body. The undoped stacks' and crystalline oxides' values were calculated beforehand in the DFT code, with the same PAW files. A threshold shift is the vacuum step of a blank, which is the same stack with a layer of HfO₂, less this stack's.", "check_against_measurements": "This method missed its check: for six elements, differences between mean shifts were 0.32 V off, where 0.25 was allowed and predicting no change gives 0.44. That supports a large change's direction, and not its size. The other quantities are unchecked. Measured with Al alone, in other stacks: +40 mV for each 10¹⁴/cm² (Suarez-Segovia et al., IEEE Electron Device Letters), and +0.12 V for 0.56 nm of its oxide (Zheng et al., IEEE Transactions on Electron Devices, 2022). No measured shift was compared for Ge.", "limits": "There is no silicon channel, gate metal or fixed charge, and the layer was put at the interface by hand. The potentials have no explicit long-range electrostatics. PET-MAD's energies favour large dipoles more than r²SCAN's do, so it probably exaggerates differences between layers. The slab's free faces can set its gap. The melt's height is fixed by an assumed volume for each oxide, which the added thickness mostly repeats.", "note": "This is one small glass. Its step scatters from glass to glass by 0.6 to 1.2 V, depending on the layer, so only the mean of many is a prediction. A state's shares are as the DFT code divides it among the atoms, and another division would give other shares.", "zero_of_the_shifts": "The blank only adds HfO₂ to HfO₂, which should shift nothing, yet its vacuum step lies 0.26 ± 0.05 V from that of the stack with no layer, for an unknown cause. So the zero of these shifts is unsure by about that much, and those from the blank were mostly more negative than the measured ones.", "threshold_shift_of_all_cells_V": {"mean": 0.017, "standard_error": 0.077, "cells": 126, "mean_from_the_stack_with_no_layer": 0.277}, "r2SCAN": {"vacuum_step_hafnia_less_silica_eV": -2.104, "slab_gap_eV": 4.168, "highest_filled_state_shares": {"Si": 0.0, "O": 0.95, "Hf": 0.03, "Ge": 0.01, "Al": 0.0}, "lowest_empty_state_shares": {"Si": 0.0, "O": 0.55, "Hf": 0.17, "Ge": 0.27, "Al": 0.01}, "threshold_shift_V": 0.478, "largest_force_left_eV_per_angstrom": 0.11, "dopants": {"Al": {"effective_coordination_number": 4.46, "oxygen_bond_angstrom": 1.835, "share_of_its_oxygens_on_Si": 0.0, "share_of_its_oxygens_on_Hf": 0.89}, "Ge": {"effective_coordination_number": 3.94, "oxygen_bond_angstrom": 1.757, "share_of_its_oxygens_on_Si": 0.1, "share_of_its_oxygens_on_Hf": 0.7}}, "Si_O_Si_bridges": 46, "oxygens_on_one_Si": 4, "O_O_bonds": 0}, "structure_from_the_learned_potentials": {"cell_angstrom": [10.5, 10.5, 29.0], "elements": "Si Si O O Si O O Si O Si Si Si O O O O Si Si O O O O Si O O O O O Si O Si O O O O O Si O Si O Si O O O O O O O O O Si O Si Si Si Si O Si O O O O O Si Si O O O O O O Si O O O O O O Hf O O O O O Hf O O Hf O Hf O O Hf O O O Hf Hf O Hf Hf O O Hf O O O O Hf Hf O Hf Hf Hf O O O O Hf O O O O O O O Hf O Hf Hf O O Hf O O O O Hf Hf Hf O Hf O O O O O Ge Ge O Ge O Ge Ge O O O O O Al O O O Ge O O Al", "tags": "10011110111001011101001010100101101010011100011111101000111000010011101011221221211222222111112112122221121222212121111222111111212221212121112211111111111111111111111", "positions_angstrom": [[6.02, 2.73, 13.181], [10.06, 7.42, 6.291], [2.42, 7.739, 7.43], [3.572, 7.857, 9.676], [10.254, 0.554, 13.006], [0.733, 3.554, 9.456], [6.396, 5.077, 10.372], [6.4, 3.985, 6.838], [5.357, 10.291, 10.617], [2.133, 1.688, 11.972], [8.28, 2.289, 11.464], [7.18, 6.887, 5.985], [9.618, 8.591, 7.343], [3.637, 1.22, 12.219], [2.889, 2.609, 8.354], [0.78, 9.294, 9.764], [1.143, 4.332, 10.83], [7.718, 4.613, 9.571], [6.654, 5.325, 5.895], [10.317, 4.833, 11.614], [2.307, 5.9, 5.634], [6.117, 7.909, 5.254], [5.001, 4.82, 11.124], [0.992, 3.598, 6.828], [4.097, 4.129, 9.989], [8.722, 7.001, 5.425], [10.128, 7.449, 11.1], [6.251, 1.048, 8.402], [8.091, 9.01, 7.708], [3.378, 6.081, 14.849], [3.432, 8.661, 8.28], [1.795, 0.943, 10.581], [1.289, 0.742, 16.977], [0.709, 1.144, 8.275], [8.408, 3.334, 10.262], [4.889, 4.062, 7.407], [9.357, 6.075, 11.204], [2.571, 5.163, 8.108], [4.986, 8.916, 5.879], [8.944, 8.547, 15.986], [1.534, 0.117, 9.224], [0.009, 9.622, 12.32], [0.806, 8.001, 5.387], [0.138, 6.085, 7.052], [6.625, 2.439, 6.256], [5.986, 1.12, 12.902], [7.54, 1.046, 10.761], [8.126, 6.183, 12.222], [1.245, 1.171, 13.257], [8.771, 5.82, 9.711], [2.984, 6.94, 10.891], [2.778, 10.134, 8.272], [0.668, 8.626, 11.251], [1.266, 2.675, 8.163], [3.678, 4.028, 8.474], [6.469, 0.862, 6.777], [1.961, 5.717, 10.571], [4.892, 0.205, 12.137], [5.319, 7.713, 15.816], [7.447, 4.266, 8.037], [7.717, 10.283, 6.721], [4.834, 8.659, 7.486], [3.55, 8.438, 5.193], [6.679, 0.192, 9.728], [1.484, 5.181, 6.882], [7.299, 7.582, 7.471], [1.946, 3.289, 11.798], [7.638, 9.474, 9.204], [9.662, 1.67, 11.993], [5.354, 0.035, 5.852], [5.101, 3.695, 12.262], [2.321, 7.546, 5.815], [2.605, 9.217, 18.098], [8.177, 3.002, 17.94], [3.759, 4.424, 23.756], [6.204, 7.918, 23.804], [7.964, 0.992, 20.192], [6.524, 6.166, 21.992], [7.641, 0.918, 22.272], [5.903, 5.93, 13.836], [3.803, 6.163, 21.796], [10.267, 8.128, 19.334], [2.54, 7.951, 20.229], [9.058, 9.666, 21.795], [7.642, 4.418, 22.278], [9.012, 7.919, 23.753], [3.758, 0.919, 23.747], [2.393, 7.916, 22.273], [6.199, 0.914, 23.797], [9.793, 6.739, 16.11], [5.122, 0.716, 19.939], [8.726, 5.929, 17.763], [9.029, 9.745, 19.708], [0.628, 5.665, 19.421], [9.006, 0.92, 23.748], [4.649, 9.414, 13.063], [1.56, 7.416, 18.549], [10.306, 6.166, 23.381], [6.215, 6.47, 18.551], [2.393, 4.418, 22.278], [5.058, 9.664, 23.375], [6.523, 2.668, 21.989], [1.278, 9.667, 21.994], [6.996, 4.626, 18.015], [5.51, 4.162, 19.419], [6.203, 4.413, 23.807], [7.579, 9.662, 18.255], [9.052, 2.672, 21.795], [5.055, 6.165, 23.383], [2.389, 0.918, 22.276], [3.802, 2.674, 21.797], [9.276, 6.291, 19.693], [7.644, 7.916, 22.277], [4.348, 2.479, 19.776], [1.274, 6.166, 21.986], [10.308, 0.671, 19.284], [0.501, 5.909, 14.615], [7.839, 7.923, 20.109], [9.131, 2.546, 19.561], [9.01, 4.424, 23.753], [3.806, 9.664, 21.791], [1.272, 2.667, 21.986], [2.521, 0.907, 20.022], [5.491, 4.755, 16.552], [2.963, 4.339, 20.14], [0.579, 2.951, 18.823], [1.958, 4.328, 18.333], [6.689, 10.312, 15.682], [10.305, 9.666, 23.382], [4.51, 6.03, 19.771], [0.954, 7.914, 23.803], [0.949, 0.918, 23.805], [5.055, 2.667, 23.382], [5.098, 8.028, 20.061], [0.953, 4.414, 23.804], [8.198, 4.492, 20.046], [3.762, 7.917, 23.746], [3.879, 9.642, 19.667], [10.304, 2.667, 23.38], [4.562, 9.409, 15.01], [5.771, 1.85, 17.571], [4.334, 2.586, 16.211], [6.529, 9.665, 21.984], [9.052, 6.168, 21.795], [2.106, 8.03, 11.744], [9.227, 0.296, 14.256], [1.079, 5.752, 17.037], [1.916, 5.364, 15.427], [6.322, 0.19, 17.427], [2.517, 3.841, 16.133], [1.77, 9.65, 16.56], [0.756, 8.208, 16.796], [8.134, 9.548, 14.875], [7.457, 6.715, 13.709], [4.272, 6.208, 11.571], [7.56, 3.017, 12.734], [3.226, 6.132, 18.288], [5.208, 9.416, 17.945], [5.505, 2.962, 14.676], [6.435, 8.206, 18.879], [2.622, 9.146, 15.158], [7.423, 8.502, 13.652], [8.297, 6.045, 15.056], [5.061, 6.05, 15.377], [3.206, 2.602, 18.127], [4.119, 0.736, 15.75], [1.364, 1.306, 18.664]]}, "structure_after_r2SCAN": {"cell_angstrom": [10.5, 10.5, 29.0], "elements": "Si Si O O Si O O Si O Si Si Si O O O O Si Si O O O O Si O O O O O Si O Si O O O O O Si O Si O Si O O O O O O O O O Si O Si Si Si Si O Si O O O O O Si Si O O O O O O Si O O O O O O Hf O O O O O Hf O O Hf O Hf O O Hf O O O Hf Hf O Hf Hf O O Hf O O O O Hf Hf O Hf Hf Hf O O O O Hf O O O O O O O Hf O Hf Hf O O Hf O O O O Hf Hf Hf O Hf O O O O O Ge Ge O Ge O Ge Ge O O O O O Al O O O Ge O O Al", "tags": "10011110111001011101001010100101101010011100011111101000111000010011101011221221211222222111112112122221121222212121111222111111212221212121112211111111111111111111111", "positions_angstrom": [[6.264, 2.892, 13.209], [10.06, 7.42, 6.291], [2.42, 7.739, 7.43], [3.627, 7.872, 9.671], [10.453, 0.7, 12.922], [0.774, 3.576, 9.457], [6.48, 5.153, 10.361], [6.4, 3.985, 6.838], [5.498, 10.346, 10.71], [2.331, 1.769, 11.91], [8.438, 2.353, 11.379], [7.18, 6.887, 5.985], [9.618, 8.591, 7.343], [3.813, 1.282, 12.217], [2.889, 2.609, 8.354], [0.817, 9.355, 9.818], [1.24, 4.372, 10.801], [7.787, 4.684, 9.543], [6.654, 5.325, 5.895], [10.423, 4.857, 11.606], [2.307, 5.9, 5.634], [6.117, 7.909, 5.254], [5.091, 4.863, 11.107], [0.992, 3.598, 6.828], [4.185, 4.149, 9.974], [8.722, 7.001, 5.425], [10.238, 7.494, 11.173], [6.251, 1.048, 8.402], [8.091, 9.01, 7.708], [4.002, 6.326, 15.13], [3.432, 8.661, 8.28], [1.957, 0.993, 10.547], [2.058, 1.085, 17.248], [0.709, 1.144, 8.275], [8.516, 3.404, 10.186], [4.889, 4.062, 7.407], [9.472, 6.114, 11.215], [2.571, 5.163, 8.108], [4.986, 8.916, 5.879], [9.754, 8.867, 15.92], [1.572, 0.152, 9.233], [0.175, 9.696, 12.387], [0.806, 8.001, 5.387], [0.138, 6.085, 7.052], [6.625, 2.439, 6.256], [6.143, 1.273, 13.008], [7.64, 1.126, 10.718], [8.326, 6.224, 12.33], [1.426, 1.311, 13.193], [8.838, 5.897, 9.734], [3.062, 6.972, 10.9], [2.778, 10.134, 8.272], [0.772, 8.677, 11.297], [1.266, 2.675, 8.163], [3.678, 4.028, 8.474], [6.469, 0.862, 6.777], [2.033, 5.77, 10.543], [5.095, 0.306, 12.23], [5.913, 7.959, 16.069], [7.447, 4.266, 8.037], [7.717, 10.283, 6.721], [4.834, 8.659, 7.486], [3.55, 8.438, 5.193], [6.752, 0.234, 9.735], [1.484, 5.181, 6.882], [7.299, 7.582, 7.471], [2.127, 3.362, 11.721], [7.679, 9.496, 9.207], [9.849, 1.717, 11.821], [5.354, 0.035, 5.852], [5.276, 3.799, 12.297], [2.321, 7.546, 5.815], [3.364, 9.548, 18.364], [8.961, 3.338, 18.209], [4.634, 4.75, 24.011], [7.079, 8.244, 24.058], [8.798, 1.304, 20.446], [7.398, 6.492, 22.246], [8.515, 1.244, 22.526], [6.439, 6.054, 14.123], [4.678, 6.489, 22.05], [11.107, 8.437, 19.723], [3.41, 8.229, 20.469], [9.932, 9.992, 22.05], [8.516, 4.744, 22.532], [9.886, 8.245, 24.007], [4.632, 1.245, 24.002], [3.267, 8.242, 22.528], [7.074, 1.24, 24.051], [10.479, 7.038, 16.269], [5.932, 1.05, 20.146], [9.499, 6.287, 17.99], [9.85, 10.071, 19.942], [1.424, 5.977, 19.671], [9.88, 1.246, 24.003], [4.972, 9.542, 13.217], [2.332, 7.739, 18.818], [11.18, 6.492, 23.635], [7.0, 6.788, 18.778], [3.267, 4.744, 22.532], [5.932, 9.99, 23.63], [7.397, 2.994, 22.244], [2.152, 9.993, 22.248], [7.759, 4.942, 18.228], [6.315, 4.48, 19.654], [7.078, 4.739, 24.062], [8.408, 9.968, 18.44], [9.926, 2.998, 22.05], [5.929, 6.491, 23.638], [3.264, 1.244, 22.531], [4.677, 3.0, 22.052], [10.076, 6.606, 19.938], [8.519, 8.242, 22.532], [5.152, 2.807, 20.026], [2.148, 6.492, 22.241], [11.144, 0.979, 19.548], [1.152, 6.1, 14.849], [8.654, 8.248, 20.348], [9.941, 2.872, 19.808], [9.884, 4.75, 24.008], [4.68, 9.99, 22.046], [2.147, 2.993, 22.241], [3.348, 1.231, 20.299], [6.218, 4.98, 16.803], [3.782, 4.664, 20.388], [1.378, 3.272, 19.115], [2.734, 4.657, 18.581], [7.29, 10.442, 15.859], [11.179, 9.992, 23.637], [5.293, 6.374, 20.001], [1.829, 8.24, 24.058], [1.823, 1.244, 24.06], [5.929, 2.993, 23.637], [5.937, 8.347, 20.336], [1.827, 4.74, 24.058], [9.028, 4.811, 20.316], [4.636, 8.243, 24.0], [4.704, 9.954, 19.91], [11.178, 2.993, 23.635], [5.18, 9.618, 15.163], [6.571, 2.098, 17.674], [5.015, 2.778, 16.43], [7.403, 9.991, 22.238], [9.926, 6.494, 22.05], [2.215, 8.074, 11.766], [9.456, 0.589, 14.197], [1.811, 6.068, 17.279], [2.564, 5.576, 15.685], [7.094, 0.429, 17.598], [3.194, 4.081, 16.421], [2.455, 9.966, 16.854], [1.391, 8.554, 17.152], [8.66, 9.717, 14.928], [7.964, 6.846, 13.885], [4.343, 6.231, 11.582], [7.784, 3.097, 12.671], [4.004, 6.437, 18.517], [6.015, 9.682, 18.232], [5.908, 3.217, 14.738], [7.253, 8.517, 19.136], [3.253, 9.393, 15.449], [7.834, 8.635, 13.816], [8.947, 6.353, 15.227], [5.671, 6.28, 15.673], [3.965, 2.88, 18.396], [4.808, 0.927, 16.006], [2.196, 1.647, 18.932]]}, "run_times": ["melt and quench of 2 cells with the learned potential PET-MAD, 64 runs (167 atoms): 1,915 to 5,042 s each on 4 vCPUs (AMD EPYC, Intel Xeon).", "r²SCAN relaxation, 128 runs (167 atoms): 102 to 1,306 s each on 16 vCPUs (AMD EPYC, Intel Xeon).", "HSE06 single point, 4 runs (167 atoms): 376 to 426 s each on 16 vCPUs (AMD EPYC)."]}